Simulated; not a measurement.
{"formula": "FeNi12Pt3", "space_group": "P4/mmm", "property": "magnetocrystalline anisotropy and orbital moments", "method": {"name": "r²SCAN with spin–orbit coupling, in the projected form, by second variation, summed by tetrahedra", "program": "dft", "known_error": "On 20 ferromagnetic metals in our tests, given their measured structures and orders, it had the measured easy direction for 16 and the anisotropy constant within a factor of two for 10, but another order can reverse its sign. r²SCAN has no unique form for spins that can tilt. On 60 random magnets with small cells, in the DFT code but with smearing, older PAW data and coarser k-meshes, the spin–orbit part in its multicollinear form, which we trust less, differed from the projected form's by a median of 21%, and had the other sign for 6. In the projected form, second variation came within 10% of self-consistent runs for 56 of the 58 of those that had both."}, "notes": ["With so heavy an element, second variation can be a third off a self-consistent result.", "The anisotropy is for 0 K, and includes the dipolar energy. We haven't tested the orbital moments against measurements.", "An element's sites are numbered as they come in the structure.", "The remaining notes are on the crystal's structure and ground state.", "r²SCAN puts the magnetic metals Cr, Fe and Co too low in energy beside many of their compounds, so one that has been made can seem unstable, most of all where that element is among its competing phases.", "r²SCAN can give a metal moments that are too large, or that the real one lacks, and can choose the wrong order."], "structure": {"cell": {"a": 3.603, "c": 14.338}, "sites": [["Fe", "1a", 0, 0, 0], ["Ni", "1c", 0.5, 0.5, 0], ["Ni", "1d", 0.5, 0.5, 0.5], ["Ni", "2h", 0.5, 0.5, 0.2448], ["Ni", "4i", 0, 0.5, 0.1178], ["Ni", "4i", 0, 0.5, 0.3727], ["Pt", "1b", 0, 0, 0.5], ["Pt", "2g", 0, 0, 0.2468]], "relaxed_in": "r²SCAN", "starting_structure": "a calculated one from the Alexandria database"}, "values": {"anisotropy_constant_MJ_per_m3": -0.32, "anisotropy_energy_meV_per_magnetic_atom": -0.029, "easy_plane_at_right_angles_to": "c", "direction_is_clear_of_the_k_point_error": true, "field_that_turns_it_out_of_the_plane_T": 0.94, "spin_magnetisation_T": 0.86, "orbital_moments_μB": {"spins along c": {"Fe": 0.047, "Ni1": 0.048, "Ni2": 0.022, "Ni3": 0.002, "Ni4": 0.05, "Ni5": 0.05, "Pt1": 0.105, "Pt2": 0.12}, "spins along a": {"Fe": 0.048, "Ni1": 0.049, "Ni2": 0.06, "Ni3": 0.045, "Ni4": 0.039, "Ni5": 0.031, "Pt1": 0.103, "Pt2": 0.123}}}, "ground_state": {"method": "r²SCAN", "program": "dft", "energy_above_hull_meV_per_atom": 12, "magnetic_order": "ferromagnetic"}, "notes_on_the_results": {"notes": ["Spin–orbit coupling is added to the collinear state by second variation. In r²SCAN the spin moments within atomic spheres are Fe 3.17, Ni1 0.84, Ni2 0.92, Ni3 0.87, Ni4 0.85, Ni5 0.92, Pt1 0.34, Pt2 0.33 μB. The magnetic atoms are taken to be those of Fe, Ni1, Ni2, Ni3, Ni4 and Ni5.", "The spins lie in the plane at right angles to c. Along c they cost 0.0288 meV per magnetic atom more, so K = −0.322 MJ/m³, to within about 0.136 from the k-points and how they are summed.", "In meV per magnetic atom, the energy along a less that along c is made of −0.0127 from spin–orbit coupling in second variation with smearing, −0.0126 from removing the smearing and −0.0036 from the dipolar fields between the atoms (without a sample's shape). Half the change in each element's spin–orbit energy is Fe −0.0075, Ni −0.0090, Pt −0.0251. That splits what two elements cause together equally between them, and would add up to the first part if second order were exact. Here the shares add up to −0.0416, which is far from it, so they are at best a rough guide to which element causes the anisotropy.", "Orbital moments are means over a site's atoms, projected on orthogonalised (Löwdin) atomic orbitals, in second variation, and positive where parallel to the atom's spin.", "As a magnet it has no easy axis, and so no magnetic hardness.", "The dipolar part is summed over the spin density of the run without spin–orbit coupling. It leaves out each atom's field on itself, taking an atom to be all the points that lie nearest to it.", "In its projected form, r²SCAN sees the spin density only along the direction that is being tested, so a tilt of the spins away from that direction has no exchange field.", "By the DFT code's own check, second variation's spin–orbit part may be off even in sign, through terms of higher order in the coupling or too coarse a k-mesh.", "The finest k-mesh has 5,400 points. The directions' energies are summed on it by tetrahedra, which have no smearing but converge more slowly with the k-mesh. The density, the spin and orbital moments and the elements' shares have a Gaussian smearing of 0.1 eV. The PAW data and the cutoff, of 627 eV, are the defaults of the DFT code."]}, "run_times": {"this_property": ["r²SCAN single point (16 atoms, 200 k-points, spin-polarised): 60 s on 8 vCPUs (Intel Xeon).", "NumPy and SciPy, dipolar sum over the spin density: 13 s on 8 vCPUs (Intel Xeon).", "r²SCAN single point with force-theorem magnetic anisotropy, continued from the converged state, 2 runs (16 atoms, 200 k-points, spin-polarised): 9.1 min (1,600-point k-mesh for the non-self-consistent bands) and 21 min (5,400-point k-mesh for the non-self-consistent bands) on 8 vCPUs (Intel Xeon).", "Together these used 4.2 vCPU-hours."]}}